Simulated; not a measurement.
{"material": "amorphous Sn₄₀In₃₆Si₂₄ oxide", "nominal_atomic_percent": {"In": 12.77, "O": 64.54, "Si": 8.51, "Sn": 14.18}, "how_its_cells_were_made": "The learned potential PET-MAD-S 1.6 cooled 6 melts of about 99 atoms (starting temperature 3500 to 4300 K) at 77 to 95 K/ps, with its pressure corrected to DFT's, to 45% of their starting temperature, and then to 300 K in a few ps. VASP, in r²SCAN+rVV10 without spin, then relaxed each glass's atoms and volume at 0 K. Springs kept the hot anions from pairing. So fast a quench leaves more disorder than a real glass has, and the composition may really crystallise or unmix.", "cells": 6, "density": {"method": "The volume that VASP's r²SCAN+rVV10 gave after the learned potential's quench.", "known_error": "It was 4% from the measured density (root mean square) in 45 oxide glasses and dense films.", "g_per_cm3": 5.71}, "thermal_conductivity": {"method": "Calculated by the harmonic theory of Allen and Feldman, in r²SCAN+rVV10 without spin, by our plane-wave PAW DFT code. That relaxed each cell's atoms again at its volume, to 0.003 eV/Å, and found its force constants by perturbation theory, at 500 eV and Γ. They were interpolated to 4×4×4 wavevectors, with the long-ranged forces of the Born charges. A mode's diffusivity sums its couplings to the others by the heat flux, and we gave that sum's delta function a Gaussian's standard deviation of 1.1 to 1.2 meV, which is four spacings of the lower half of the modes. The modes have Bose–Einstein statistics, and the structure is frozen at every temperature. Anharmonicity, the long free paths of sound waves, any electrons' heat and a film's interfaces are left out.", "known_error": "It usually reads low, and it failed its check on films. For about 55 bulk oxide glasses at room temperature, it gave a median 0.8 of the measured value, and 0.65 to 1.1 for eight in ten. About a quarter of those were measured as diffusivities, which we multiplied by our own heat capacities. For 19 oxide and nitride films the median was 0.8 too, but that range was 0.5 to 1.6, and it predicted the changes between one laboratory's films no better than assuming none. In–Zn and In–Ga–Zn oxides read 0.45 to 0.75, and no oxide of Hf or Zr could be checked. Other temperatures are nearly unchecked, and the cold values can be much lower still, as Si₃N₄'s was at 100 K.", "numerical_tests": "In tests on three to fourteen oxide cells each, other k-points, a higher cutoff or HSE06 moved the value at 300 K by under 2%. Twice the atoms moved Al₂O₃'s by 2%, and SiO₂'s by −1 ± 8%. VASP's force constants, with our own sum, agreed within 3% in two cells.", "cautions": ["Some of these results are doubtful; see the notes after them."], "at_300_k_w_per_m_k": 0.676, "its_standard_error_over_the_cells": 0.02, "by_cell_at_300_k_w_per_m_k": {"1": 0.688, "2": 0.697, "3": 0.671, "4": 0.6, "5": 0.682, "6": 0.718}, "thermal_diffusivity_at_300_k_mm2_per_s": 0.29, "by_temperature_w_per_m_k": {"100 K": 0.389, "150 K": 0.506, "200 K": 0.584, "250 K": 0.638, "300 K": 0.676, "400 K": 0.723, "500 K": 0.75, "600 K": 0.766}, "notes_on_the_results": {"cautions": ["In cells 2 and 6, some interpolated modes away from Γ are imaginary, and are left out."]}}, "minimum_thermal_conductivity": {"method": "Cahill and Pohl's formula, for comparison, with the speeds of sound from Voigt's averages of VASP's r²SCAN+rVV10 elastic constants. For those a learned potential proposed how the ions follow a strain.", "known_error": "For about 75 oxides and nitrides, the value at 300 K was a median 1.0 times the measured one, and 0.7 to 1.6 for eight in ten. Such cells' Young's moduli average about a fifth under the measured ones, so the speeds are probably a tenth low.", "longitudinal_and_transverse_speeds_km_per_s": [4.97, 2.57], "at_300_k_w_per_m_k": 0.92, "at_high_temperature_w_per_m_k": 1.0}, "thermodynamics": {"method": "Our harmonic sums over the same r²SCAN+rVV10 modes of our DFT code, at constant volume.", "known_error": "They weren't checked against measurements. They leave out anharmonicity, expansion, the glass transition and the configurational entropy.", "heat_capacity_j_per_g_k": {"100 K": 0.172, "150 K": 0.255, "200 K": 0.32, "250 K": 0.37, "300 K": 0.408, "400 K": 0.46, "500 K": 0.491, "600 K": 0.511}, "vibrational_entropy_at_300_k_j_per_k_and_mole_of_atoms": 19.3, "zero_point_energy_mev_per_atom": 74.9}, "vibrations": {"method": "Our sums over the same harmonic r²SCAN+rVV10 modes and Allen–Feldman diffusivities of our DFT code, with the cells pooled. A participation ratio is 1 where all atoms share a mode's energy equally.", "known_error": "They weren't checked against measurements. In four cells of various glasses, VASP's wavenumbers agreed within about 5 cm⁻¹ (root mean square). So small a cell describes the lowest band poorly, and overstates a localised mode's participation ratio.", "columns": ["per cent of the modes", "their mean diffusivity in mm²/s", "per cent of the conductivity at 300 K", "their mean participation ratio at Γ", "per cent of the infrared intensity at Γ, by the Born charges of every cell"], "by_wavenumber_per_cm": {"0 to 100": [9.3, 0.569, 25.2, 0.23, 1.2], "100 to 200": [18.3, 0.381, 32.0, 0.34, 5.4], "200 to 300": [15.9, 0.267, 18.1, 0.38, 11.0], "300 to 400": [11.7, 0.19, 8.5, 0.3, 10.2], "400 to 500": [11.4, 0.176, 6.6, 0.26, 14.6], "500 to 600": [11.1, 0.186, 5.7, 0.24, 15.8], "600 to 700": [7.8, 0.148, 2.6, 0.15, 9.4], "700 to 800": [4.5, 0.063, 0.5, 0.08, 5.2], "800 to 900": [3.5, 0.063, 0.3, 0.07, 8.3], "900 to 1000": [4.3, 0.098, 0.4, 0.08, 11.7], "1000 to 1100": [1.8, 0.083, 0.1, 0.04, 6.2], "1100 to 1200": [0.3, 0.028, 0.0, 0.02, 1.0]}}, "dielectric_response": {"method": "Perturbation theory in r²SCAN+rVV10 by our DFT code, on a shifted 2×2×2 mesh, with the ions' part from the harmonic modes at Γ. One soft mode can dominate that part in a cell, so these are medians over every cell.", "known_error": "These weren't themselves checked against measurements. In 356 oxide cells both constants were a median 2% above those of a method in VASP, whose static constant erred by about 25% against measured oxides. That one was 1.6 to 1.8 times too high for five of nine films with much La or Zr, and only 0.4 to 0.6 of the four highest measured constants, those of Nb₂O₅, SrTa₂O₆, LaLuO₃ and a bismuth borate.", "electronic_dielectric_constant": 3.8, "static_dielectric_constant": 13.5, "mean_born_charges_e": {"In": 3.33, "O": -1.98, "Si": 3.33, "Sn": 3.99}}, "run_times": ["r²SCAN+rVV10 relaxation, perturbation theory with a field and Allen–Feldman sums in our DFT code, 6 runs (96 to 101 atoms): 569 to 741 s each on 16 vCPUs (AMD EPYC)."]}